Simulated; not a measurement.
{"property": "capture of carriers at a defect's level", "host": "monoclinic HfO₂", "formula": "HfO2", "space_group": "P2_1/c", "defect": "Co on a site of Hf", "symbol": "Co_Hf", "level": "(+1/0)", "method": "Every value is calculated by DFT, and not measured, in our plane-wave PAW DFT code. Each is under its method's name: the screened hybrid HSE06; DD-r²SCAN, which is r²SCAN with a share of 1/ε∞ = 0.22 of unscreened exact exchange; the middle-range hybrid HISS; or plain r²SCAN, whose gap is too narrow. The cell has 144 sites, on r²SCAN's lattice, with one mean-value k-point and smooth cutoffs centred on 510 eV (HSE06 and HISS) and 540 eV (DD-r²SCAN and r²SCAN). Each charge's start came from a search of many sites, shapes and spins in r²SCAN and HSE06. HSE06 relaxed those starts. To find two states that a downhill path joins, one charge's structure is then given the other charge and relaxed. Each method relaxed both states at those spins, and followed each along the line through the minima, with closed shells kept unpolarised. Lower electronic states were searched for at both minima's structures, and not at the other points. The points take a looser SCF tolerance than the default, which moved a test's energy by under 0.2 meV. Where the carrier leaves its orbital on the defect, the difference of the two curves is extended as a straight line. Levels have Kumagai and Oba's correction (Phys. Rev. B 89, 195205), and count from that method's own band edges. The ions beyond the cell are added, as a second vibration that a point charge displaces, to the relaxation energies, Huang–Rhys factors, light, barriers and cross-sections. Cross-sections follow Alkauskas, Yan and Van de Walle (Phys. Rev. B 90, 075202), on each method's anharmonic curves. All take HSE06's electron–phonon coupling with the bands within 26 meV of the edge, uncorrected for the cell's charge, and a point charge's Sommerfeld factor at HSE06's harmonic mean mass. That analysis is by our own code. There is no spin–orbit coupling, dispersion term, vibrational entropy or narrowing of the gap by vibrations.", "lab_check": {"result": "This kind missed most of the marks that were set before it was compared with measurements. Only its levels passed. The figures are HSE06's, mostly for Si, Ge and GaN, and no gate oxide or silicon nitride was checked.", "levels": "Passed in HSE06 and DD-r²SCAN, and missed in the other two. 55 of 57 were found, and missed by 0.13 eV on average (10% of the gap), and by up to 0.67. DD-r²SCAN's missed by 0.13, HISS's by 0.18 and r²SCAN's by 0.28. Differences within a host missed by 0.14 eV, which is 90% of their mean size, though those over 0.2 eV had the right sign in 93% of pairs. The only three in oxides (Ga₂O₃ and ZnO) were all about 0.4 eV too shallow (34 to 71% of their depth). HSE06's gaps of GaN and AlN are 8% too narrow, and the other hybrids' 5 to 16% too wide. Oxides' gaps may be further off.", "relaxation_energies": "Missed. 20 were too large by 0.17 eV on average (53% of the measured mean), as an offset and not a factor, and the other hybrids' were larger still. In GaN about 0.07 eV of that comes from how the measured ones are defined. Changes within a host were good to 28%, and those over 0.1 eV had the right sign in 96% of pairs. Ten phonon energies were 37% too low, largely as they leave out the ions beyond the cell.", "light": "Missed. All 16 energies were too low, by 0.45 eV on average (17%; DD-r²SCAN's missed by 12% and HISS's by 11%) and by up to 1.3 in ZnO, though changes over 0.2 eV within a host all had the right sign. Ten widths in GaN were within 11% on average, but their order was unreliable.", "cross_sections": "Missed badly. 30 of 44 got a value. The 16 that release under three times their relaxation energy were off by a median factor of 10, and by up to 10⁵. The other 14 were off by a median factor of about 6,000, and by up to 10¹⁰ or more, nearly all too low, as were all 7 at attractive centres.", "barriers": "Missed. The cross-sections' own had a value for only 11, which missed by 0.02 eV on average, or as much as their size. Of the 16 classical barriers on the curves, 8 were under 0.1 eV, and the rest were 0.12 to 2.3 eV. So a high barrier or a small cross-section here doesn't show that the real capture is slow."}, "known_error": "A random sample, of 69 levels of 25 defects, was repeated in HSE06 in a cell about twice as large, at one k-point. In gaps over 2 eV the levels moved by 0.3% of the gap on average, the relaxation energies by 1.5% of their mean and the barriers by 5% of theirs. In narrower gaps those were 1.3%, 7% and 27%, the last mostly in a few cases. Cross-sections typically moved under twofold, but at worst by over 10⁵ (in Ge). By the later, fuller set of those repeats, about one in nine distances between the minima, and one in seven Huang–Rhys factors, moved by 10% or more. Searching 26 crossings in all coordinates changed their barriers by about 20% of their mean, and lowered 5 by over 0.1 eV. In a small cell, VASP's HSE06 repeated 172 sums of the two relaxation energies to 0.3% of their mean in the wider gaps, and to 0.5% in the narrower. In one more it ended in another electronic state, and was 55% higher. A barrier that rests on an extended curve is rough. Searching 47 defects again, with three times the random moves, found a state that was over 0.1 eV lower at 5 of their 154 stable charges (3%), all in oxides.", "definitions": "Q is the mass-weighted distance along the straight line from the higher charge's minimum (x = 0) to the lower's (x = 1). A charge's relaxation energy is its energy at the other's structure above its own minimum. Its phonon energy is from the cell's curvature along Q about that minimum, and its Huang–Rhys factor counts the phonons in its relaxation. A barrier on the curves is the least classical energy at which the two states meet, with the carrier at its band's edge. Tunnelling or a crossing off the line can make a real activation energy far lower, and a repulsive centre's field adds to it. Marcus's is (released − λ)²/4λ, for the mean relaxation energy λ, where the two are within twofold. A capture is inverted if it releases more than the final charge's relaxation energy. Light's energies are vertical ones, between the level and that band's edge. They're given where they lie in the gap and both charges keep the carrier on the defect, and don't show that it glows. A width is at half height, for a Gaussian. It takes one vibration along the line for all those in the cell, and so is narrower than they would give wherever soft and stiff ones both take part. A cross-section is for direct capture by many phonons alone, into one final structure, and is the coefficient over √(3kT/m), with the density-of-states mass. It leaves out capture through excited or hydrogen-like states, other vibrations, Auger capture and light, so a real one can be far larger. The carrier is taken to be in its band, though many oxides trap holes by themselves. A host's atom between the sites, with an empty site beside it, has sometimes just swung aside by about 1 Å, with its bonds whole. A small v is a vacancy.", "notes_with_values_in_HSE06_unless_they_name_another_method": ["In this host HSE06 traps a hole with no defect, about 0.11 eV from its band's edge. So a defect binds one only by as much as its level is deeper than that.", "Some of these results are doubtful; see the notes after them."], "band_gap_eV": {"HSE06": 5.72, "DD-r²SCAN": 6.58, "HISS": 6.58, "r²SCAN": 4.59}, "level_above_valence_band_eV": {"HSE06": 0.76, "DD-r²SCAN": 0.99, "HISS": 0.92, "r²SCAN": 0.4}, "distance_between_the_minima_u½Å": {"HSE06": 2.19, "DD-r²SCAN": 2.19, "HISS": 2.24, "r²SCAN": 2.8}, "longest_move_of_an_atom_Å": {"HSE06": 0.23, "DD-r²SCAN": 0.22, "HISS": 0.23, "r²SCAN": 0.32}, "part_of_each_relaxation_energy_from_ions_beyond_the_cell_eV": 0.28, "states": [{"charge": 1, "net_spin_μB": 2, "structure_in_HSE06": "One Co lies 0.35 Å from a 7-fold site of Hf, with 6 O at 1.82 to 2.04 Å.", "relaxation_is_a_rough_one_from_an_extended_curve_in": "r²SCAN", "relaxation_energy_eV": {"HSE06": 1.04, "DD-r²SCAN": 1.02, "HISS": 1.13, "r²SCAN": 0.86}, "phonon_energy_meV": {"HSE06": 41, "DD-r²SCAN": 40, "HISS": 43, "r²SCAN": 30}, "Huang_Rhys_factor": {"HSE06": 22.0, "DD-r²SCAN": 22.0, "HISS": 23.0, "r²SCAN": 23.0}}, {"charge": 0, "net_spin_μB": 3, "structure_in_HSE06": "One Co lies 0.31 Å from a 7-fold site of Hf, with 6 O at 1.87 to 2.14 Å.", "relaxation_energy_eV": {"HSE06": 1.16, "DD-r²SCAN": 1.22, "HISS": 1.31, "r²SCAN": 1.11}, "phonon_energy_meV": {"HSE06": 38, "DD-r²SCAN": 39, "HISS": 40, "r²SCAN": 31}, "Huang_Rhys_factor": {"HSE06": 26.0, "DD-r²SCAN": 28.0, "HISS": 29.0, "r²SCAN": 30.0}}], "electron_capture": {"reaction": "Co_Hf(+1) + e⁻ → Co_Hf(0)", "centre": "attractive", "energy_released_eV": {"HSE06": 4.96, "DD-r²SCAN": 5.59, "HISS": 5.66, "r²SCAN": 4.19}, "barrier_rests_on_an_extended_curve_in": "HSE06, DD-r²SCAN, HISS and r²SCAN", "barrier_on_the_curves_eV": {"HSE06": "over 2.5", "DD-r²SCAN": "over 2.5", "HISS": "over 2.5", "r²SCAN": "over 2.5"}, "Marcus's_barrier_eV": {"HSE06": "over 2.5", "DD-r²SCAN": "over 2.5", "HISS": "over 2.5", "r²SCAN": "over 2.5"}, "emitted_light_eV": {"HSE06": 3.8, "DD-r²SCAN": 4.37, "HISS": 4.35, "r²SCAN": 3.08}, "its_width_at_0_K_eV": {"HSE06": 0.56, "DD-r²SCAN": 0.6, "HISS": 0.61}, "doubts_on_the_cross_section": "In HSE06 the capture releases over three times its relaxation energy, where one vibration gives far too little, and other routes usually take over. An attractive centre often captures much faster through its hydrogen-like states.", "direct_multiphonon_cross_section_at_300_K_cm²": {"HSE06": "under 1e-24", "DD-r²SCAN": "under 1e-24", "HISS": "under 1e-24", "r²SCAN": "under 1e-24"}, "in_HSE06": {"coupling_eV_per_u½Å": 0.023, "coupling_taken_at": "Co_Hf(+1)", "Sommerfeld_factor_at_300_K": 10.0}}, "hole_capture": {"reaction": "Co_Hf(0) + h⁺ → Co_Hf(+1)", "centre": "neutral", "energy_released_eV": {"HSE06": 0.76, "DD-r²SCAN": 0.99, "HISS": 0.92, "r²SCAN": 0.4}, "barrier_rests_on_an_extended_curve_in": "r²SCAN", "barrier_on_the_curves_eV": {"HSE06": 0.02, "DD-r²SCAN": 0.0, "HISS": 0.01, "r²SCAN": 0.08}, "Marcus's_barrier_eV": {"HSE06": 0.03, "DD-r²SCAN": 0.0, "HISS": 0.02, "r²SCAN": 0.09}, "absorbed_light_that_frees_the_carrier_eV": {"HSE06": 1.92, "DD-r²SCAN": 2.21, "HISS": 2.23, "r²SCAN": 1.51}, "direct_multiphonon_cross_section_at_300_K_cm²": {"HSE06": 6.9e-16, "DD-r²SCAN": 1.6e-15, "HISS": 9.8e-16, "r²SCAN": 1.7e-16}, "its_range_among_the_hybrids_in_decades": 0.4, "in_HSE06": {"coupling_eV_per_u½Å": 0.009, "coupling_taken_at": "Co_Hf(+1)", "Sommerfeld_factor_at_300_K": 1.0, "coefficient_at_300_K_cm³_per_s": 4.5e-09, "cross_section_cm²": {"150 K": 9.8e-16, "450 K": 5.5e-16}, "its_activation_energy_near_300_K_eV": -0.01}}, "agreement_between_methods": {"the_level_lies": {"in the gap's lower half": "HSE06, DD-r²SCAN, HISS and r²SCAN"}, "the_lower_barrier_on_the_curves_is": {"the hole's": "HSE06, DD-r²SCAN, HISS and r²SCAN"}, "the_electron's_capture_is": {"inverted": "HSE06, DD-r²SCAN, HISS and r²SCAN"}, "the_hole's_capture_is": {"not inverted": "HSE06, DD-r²SCAN, HISS and r²SCAN"}, "range_of_λ_among_the_hybrids_as_percent_of_its_mean": 11}, "atoms_in_HSE06": {"orbital_that_takes_the_carrier": "By Löwdin's projections at x = 0.5 and one k-point, which can make like atoms differ, it has 43% on Co1 (mostly d), 20% on O3 (mostly p), 9% on O4 (mostly p) and 6% on O2 (mostly p), and 1% on the half of the atoms that is furthest from the defect.", "bonds_and_near_distances_that_change_most_Å_from_+1_to_0": ["O3–Co1 1.887 → 2.126", "O4–Co1 1.955 → 2.144", "Hf4–O4 2.376 → 2.202", "Hf2–O4 2.362 → 2.246", "Hf3–O6 2.429 → 2.319", "O3–Hf1 2.295 → 2.192"], "columns": "atom | place at x = 0, in Å from the defect's middle | move to x = 1, in Å | moments at x = 0 and 1, in μB | Bader charges likewise", "nearest_atoms": ["Co1 | 0.00 0.00 0.00 | 0.01 0.03 -0.03 | 1.19 2.00 | 1.76 1.66", "O1 | 1.58 -0.91 0.02 | 0.05 0.01 -0.02 | 0.03 -0.01 | -1.16 -1.23", "O2 | 0.68 0.80 1.53 | 0.03 0.04 -0.01 | -0.04 -0.05 | -1.15 -1.21", "O3 | -1.01 -1.31 0.91 | -0.16 -0.12 0.06 | -0.06 0.06 | -1.23 -1.37", "O4 | 1.00 1.40 -0.93 | 0.12 0.18 -0.09 | 0.82 0.87 | -0.72 -0.79", "O5 | -1.49 1.17 0.57 | -0.05 0.03 0.04 | -0.02 -0.02 | -1.27 -1.33", "O6 | -0.69 -1.10 -1.57 | -0.01 -0.08 -0.04 | -0.02 -0.01 | -1.28 -1.34", "Hf1 | -2.23 -2.35 -0.74 | 0.00 -0.01 0.03 | 0.00 0.00 | 2.77 2.77", "Hf2 | 0.31 2.35 -2.98 | 0.03 0.01 0.01 | 0.01 0.01 | 2.76 2.76", "Hf3 | 0.40 -2.82 -2.90 | -0.02 0.02 0.02 | 0.00 0.00 | 2.77 2.77", "Hf4 | 2.92 2.79 -0.71 | 0.01 0.02 -0.02 | 0.00 0.01 | 2.76 2.76"]}, "curves_in_HSE06": {"columns": "x | Q in u½Å | the cell's energy in eV above its own minimum, of Co_Hf(+1) | of Co_Hf(0). Brackets mark a point that the curve leaves out, as one charge's electrons are changing their state there or before it, and a dash one that wasn't obtained.", "points": ["-1.44 | -3.16 | 2.646 | –", "-1.12 | -2.45 | 1.453 | –", "-0.76 | -1.67 | 0.619 | (2.534)", "-0.40 | -0.88 | 0.162 | 1.718", "0.00 | 0.00 | 0.000 | 0.873", "0.25 | 0.55 | 0.056 | 0.487", "0.50 | 1.10 | 0.212 | 0.214", "0.75 | 1.64 | 0.450 | 0.053", "1.00 | 2.19 | 0.751 | 0.000", "1.41 | 3.08 | (0.915) | 0.135", "1.86 | 4.07 | – | 0.595", "2.32 | 5.09 | – | 1.398", "2.81 | 6.16 | – | 2.599"]}, "host_crystal": {"primitive_cell_Å": ["5.1136 0.0000 -0.0068", "0.0000 5.1816 0.0000", "-0.8647 0.0000 5.2237"], "supercell_matrix": [[-1, 2, -1], [1, 2, 1], [2, -1, -1]], "nearest_image_Å": 12.4, "means_over_directions_in_r²SCAN": {"optical_permittivity": 4.55, "static_permittivity": 17.6, "mean_longitudinal_optical_phonon_meV": 83}, "masses_of_one_band_and_valley_in_HSE06": {"electron": {"density_of_states": 1.6, "harmonic_mean": 1.3}, "hole": {"density_of_states": 3.1, "harmonic_mean": 2.7}}}, "notes_on_the_results": {"notes_with_values_in_HSE06_unless_they_name_another_method": ["The search for starts, in HSE06 or r²SCAN, met a state well under its own lowest Co_Hf(+1), at this charge or another, in which the host had rearranged further or another defect had formed. That state wasn't taken as a start.", "In the search for starts Co_Hf(+1) had another spin within 0.1 eV, so its spin is undecided.", "At the other charge's structure Co_Hf(+1) has a lower electronic state than the one whose values are given: by 0.25 eV in HISS (net spin 4 μB).", "This Co_Hf(0) lies 0.30 eV above the lowest that was found at that charge, which has a net spin of 5 μB against this one's 3. The level between the two charges' lowest states is at 0.46 eV from the valence band's edge.", "The search for starts, in HSE06 or r²SCAN, met a state well under its own lowest Co_Hf(0), at this charge or another, in which the host had rearranged further or another defect had formed. That state wasn't taken as a start.", "At its own structure Co_Hf(0) has a lower electronic state than the one whose values are given: by 0.09 eV in HSE06 (net spin 5 μB), 0.24 eV in DD-r²SCAN (net spin 5 μB) and 0.03 eV in HISS (net spin 5 μB).", "At the other charge's structure Co_Hf(0) has a lower electronic state than the one whose values are given: by 0.38 eV in HSE06 (net spin 1 μB), 0.25 eV in DD-r²SCAN (net spin 5 μB) and 0.56 eV in r²SCAN (net spin 1 μB).", "One carrier changes the net spin by only 1 μB, so no single capture joins the two charges' lowest states.", "In r²SCAN the carrier changes its orbital on the defect between the minima. The curves keep to one orbital, so barriers beyond that change are less sure."]}, "run_times": ["HSE06 relaxation and search for lower electronic states in our DFT code, 4 runs (144 atoms): 72 to 150 s each on one H100.", "HSE06 in our DFT code: both charges' relaxations, the points of both curves, and the searches for lower electronic states (144 atoms): 690 s on one H100.", "HSE06 relaxation of the perfect supercell, and band edges in the primitive cell, in our DFT code (144 atoms): 19 s on one H200.", "HSE06 electron–phonon couplings with the band edges in our DFT code (144 atoms): 159 s on one H100.", "DD-r²SCAN in our DFT code: both charges' relaxations, the points of both curves, and the searches for lower electronic states (144 atoms): 918 s on one H100.", "DD-r²SCAN relaxation of the perfect supercell, and band edges in the primitive cell, in our DFT code (144 atoms): 17 s on one H200.", "HISS in our DFT code: both charges' relaxations, the points of both curves, and the searches for lower electronic states (144 atoms): 831 s on one H100.", "HISS relaxation of the perfect supercell, and band edges in the primitive cell, in our DFT code (144 atoms): 49 s on one H200.", "r²SCAN in our DFT code: both charges' relaxations, the points of both curves, and the searches for lower electronic states (144 atoms): 2,721 s on 32 vCPUs (AMD EPYC).", "r²SCAN relaxation of the perfect supercell, and band edges in the primitive cell, in our DFT code (144 atoms): 20 s on 32 vCPUs (AMD EPYC)."]}